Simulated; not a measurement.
{"formula": "Sc3PdPtIn3", "space_group": "P-6", "property": "electric field gradients and quadrupole couplings", "method": {"name": "r²SCAN", "program": "our DFT code", "known_error": "These runs use's own PAW data, which differ from the ground state's."}, "notes": ["The gradients are for atoms at rest. Vzz is the tensor's principal value of largest size. A coupling is the size of eQVzz/h, for the isotope's tabulated quadrupole moment Q (Stone, IAEA, INDC(NDS)-0833, 2021).", "Spin–orbit coupling is left out, which can move the gradients at and beside Pt and In. In our tests it moved some heavy elements' by next to nothing, and Bi's in Bi₂Se₃ by over half.", "We haven't compared a gradient at Pt with measurement, so the known error doesn't cover it."], "caution": "Some of these results are doubtful; see the notes after them.", "values": {"sites": {"Sc": {"Vzz_1e21_V_per_m2": 3.34, "asymmetry": 0.29, "isotope": "45Sc", "quadrupole_coupling_size_MHz": 17.8, "highest_NQR_line_MHz": 3.77}, "Pd": {"Vzz_1e21_V_per_m2": 10.2, "asymmetry": 0.0, "isotope": "105Pd", "quadrupole_coupling_size_MHz": 163, "highest_NQR_line_MHz": 48.9}, "Pt": {"Vzz_1e21_V_per_m2": 23.8, "asymmetry": 0.0, "Vzz_axis": "along c"}, "In": {"Vzz_1e21_V_per_m2": -10.1, "asymmetry": 0.51, "isotope": "115In", "quadrupole_coupling_size_MHz": 189, "highest_NQR_line_MHz": 30.8}}}, "structure": {"cell": {"a": 7.468, "c": 3.36}, "sites": [["Sc", "3j", 0.0897, 0.3409, 0], ["Pd", "1b", 0, 0, 0.5], ["Pt", "1d", "1/3", "2/3", 0.5], ["In", "3k", 0.4287, 0.3275, 0.5]], "relaxed_in": "r²SCAN", "starting_structure": "a calculated one from the Open Quantum Materials Database"}, "ground_state": {"method": "r²SCAN", "program": "our DFT code", "energy_above_hull_meV_per_atom": 0, "magnetic_order": "none"}, "notes_on_the_results": {"notes": ["By Löwdin's projections in our DFT code, Pt's d orbitals hold 9.00 electrons, and dxy + dx²−y² − (dxz + dyz)/2 − dz² is −0.02, with z along the axis of Vzz. These counts move charge from anions to cations, so they compare only between sites with like neighbours, and to about 0.03 electron. A positive imbalance makes Vzz more positive, but uneven p orbitals, which aren't counted, often outweigh it.", "The gradient at Pd and Pt is what is left of large parts that cancel. In our repeats of gradients over 0.3 × 10²¹ V/m² that passed our other checks, our DFT code's and VASP's sizes differed by over a quarter at 3 of 36 sites of Pd.", "At Sc, Pd and In, a coarser mesh of k-points may change the gradient by up to a quarter, or by 0.04 × 10²¹ V/m² where it is small."]}, "run_times": {"this_property": ["Our DFT code, r²SCAN single point with electric field gradients (8 atoms, 2,904 k-points): 3.0 min on 4 vCPUs (Intel Xeon).", "Our DFT code, r²SCAN single point with electric field gradients on a coarser k-mesh as a check (8 atoms, 1,425 k-points): 34 s on 4 vCPUs (Intel Xeon).", "Our DFT code, r²SCAN single point (8 atoms, 735 k-points): 35 s on 4 vCPUs (AMD EPYC).", "Together these used 16 vCPU-minutes."]}}